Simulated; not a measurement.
{"formula": "FePdPt2O6", "space_group": "Cmmm", "property": "electric field gradients and quadrupole couplings", "method": {"name": "r²SCAN+U (U = 2.5 eV on Fe)", "program": "dft", "known_error": "In our tests on 74 crystals, none a known magnet or with a U, 83 quadrupole couplings lay typically 10% from the measured ones, but small ones can be far off, and in four salts with nearly degenerate d orbitals Fe's Mössbauer splittings were mostly 1.6 to 3 times too large."}, "notes": ["The gradients are for atoms at rest. Vzz is the tensor's principal value of largest size. A coupling is the size of eQVzz/h, for the isotope's tabulated quadrupole moment Q (Stone, IAEA, INDC(NDS)-0833, 2021). A site's number counts its element's sites in the structure's order.", "Spin–orbit coupling is left out, which can move the gradients at and beside Pt. In our tests it moved some heavy elements' by next to nothing, and Bi's in Bi₂Se₃ by over half.", "The gradients are those of the magnetic state, whose order, uneven filling of the orbitals or slight distortion can give a site a gradient or an asymmetry that the structure's symmetry forbids. Where it makes a site's atoms differ, the largest is given. An NQR line leaves out the hyperfine field of that order, which would split it.", "The remaining notes are on the crystal's structure and ground state.", "In our tests on oxides, the gap in r²SCAN with a U missed measured ones by 0.5 eV on average, and was about as often too wide as too narrow.", "r²SCAN+U can choose the wrong magnetic order, or give one to a crystal that really has none."], "caution": "Some of these results are doubtful; see the notes after them.", "values": {"sites": {"Fe": {"Vzz_1e21_V_per_m2": 16.4, "asymmetry": 0.42}, "Pd": {"Vzz_1e21_V_per_m2": null}, "Pt": {"Vzz_1e21_V_per_m2": null}, "O1": {"Vzz_1e21_V_per_m2": -12.6, "asymmetry": 0.59, "Vzz_axis": "along c", "isotope": "17O", "quadrupole_coupling_size_MHz": 7.77, "highest_NQR_line_MHz": 2.2}, "O2": {"Vzz_1e21_V_per_m2": -11.0, "asymmetry": 0.25, "Vzz_axis": "at 69° to its shortest bond (to Pd)", "isotope": "17O", "quadrupole_coupling_size_MHz": 6.79, "highest_NQR_line_MHz": 2.01}}}, "structure": {"cell": {"a": 7.1, "b": 10.017, "c": 3.155}, "sites": [["Fe", "2a", 0, 0, 0], ["Pd", "2b", 0.5, 0, 0], ["Pt", "4f", 0.25, 0.25, 0.5], ["O", "4j", 0, 0.151, 0.5], ["O", "8p", 0.2113, 0.372, 0]], "relaxed_in": "r²SCAN+U (U = 2.5 eV on Fe)", "starting_structure": "a calculated one from the Open Quantum Materials Database"}, "ground_state": {"method": "r²SCAN+U", "program": "dft", "energy_above_hull_meV_per_atom": 8, "magnetic_order": "antiferromagnetic"}, "notes_on_the_results": {"notes": ["In 10²¹ V/m², Vzz comes out as −7.5 (asymmetry 0.38) at Pd and +9.76 (asymmetry 0.65) at Pt. That isn't given as a value, since it's what is left of large parts that cancel, on which our codes have disagreed.", "By Löwdin's projections, O1's p orbital along the axis of Vzz holds 1.87 electrons, and the two across it 1.57 each on average; O2's p orbital along the axis of Vzz holds 1.82 electrons, and the two across it 1.55 each on average. These counts move charge from anions to cations, so they compare only between sites with like neighbours, and to about 0.03 electron. In our tests such counts followed large changes of a gradient, but not always those of about 10%.", "The remaining notes are on the crystal's structure and ground state.", "The electrons with a U may settle in several states, and this is the lowest that a search found in this cell."]}, "run_times": {"this_property": ["r²SCAN+U single point with electric field gradients (20 atoms, 180 k-points, spin-polarised): 22 s on 16 vCPUs (AMD EPYC).", "r²SCAN+U single point (20 atoms, 180 k-points, spin-polarised): 22 s on 16 vCPUs (AMD EPYC).", "Together these used 12 vCPU-minutes."]}}